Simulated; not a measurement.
{"formula": "SrCaPd2As2", "space_group": "P-3m1", "property": "plasma frequency and Fermi velocity", "method": {"name": "r²SCAN", "program": "The DFT code and BoltzTraP2 26.3.1", "known_error": "In our tests on 28 metals, its plasma frequencies missed the measured ones by 13% in the median and were mostly too high, most of all in the magnets Fe and FeSn, at 1.7 and 2.6 times the measured."}, "notes": ["BoltzTraP2 interpolated the bands from 449 irreducible k-points. The sums over the Fermi surface are at 300 K, without spin–orbit coupling. The plasma frequency is Drude's, unscreened. All electrons are taken to have one mean free path λ, which isn't calculated. Correlations that make electrons heavier are left out."], "structure": {"cell": {"a": 4.254, "c": 8.629}, "sites": [["Sr", "1a", 0, 0, 0], ["Ca", "1b", 0, 0, 0.5], ["Pd", "2d", "1/3", "2/3", 0.2626], ["As", "2d", "1/3", "2/3", 0.7404]], "relaxed_in": "r²SCAN", "starting_structure": "a calculated one from the Alexandria database"}, "values": {"plasma_frequency_eV": 4.88, "rms_fermi_velocity_1e5_m_per_s": 5.51, "resistivity_times_mean_free_path_1e-16_ohm_m2": 15.0, "lowest_plasma_frequency_eV": 1.22, "highest_plasma_frequency_eV": 5.91, "resistivity_times_mean_free_path_along_best_axis_1e-16_ohm_m2": 10.9, "resistivity_times_mean_free_path_along_worst_axis_1e-16_ohm_m2": 60.8}, "ground_state": {"method": "r²SCAN", "program": "dft", "energy_above_hull_meV_per_atom": 6, "magnetic_order": "none"}, "notes_on_the_results": {"notes": ["The plasma frequency is 5.91 eV in the ab plane and 1.22 along c, with a root mean square of 4.88. On their own k-mesh, these sums have 0.68 states per eV and atom at the Fermi level.", "The resistivity times λ is 10.9 × 10⁻¹⁶ Ω m² in the ab plane and 60.8 along c, with a harmonic mean of 15.0."]}, "run_times": {"this_property": ["r²SCAN single point with band energies, 2 runs (6 atoms, 405 k-points): 17 s (bands at 69 k-points) and 19 s (bands at 198 k-points) on 4 vCPUs (AMD EPYC).", "r²SCAN single point with band energies, 3 runs (6 atoms, 405 k-points): from 8 s to 12 s (both of those: bands at 320 k-points) on 16 vCPUs (AMD EPYC), summing to 29 s.", "BoltzTraP2, band interpolation and Boltzmann transport, 3 runs (6 atoms, 4 bands): from 6 s (69 irreducible k-points) to 7 s (449 irreducible k-points) on 4 vCPUs (Intel Xeon), summing to 20 s.", "Together these used 11 vCPU-minutes."]}}